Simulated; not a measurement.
{"formula": "MgSnSb", "space_group": "P2_1/m", "property": "optical response and colour of a metal", "method": {"name": "r²SCAN+rVV10", "program": "dft", "known_error": "In our tests on 21 metals, its reflectance near 633 nm missed the measured one by 4 percentage points in the median, but by 19 to 28 in copper, TiN and AuAl₂, and in an earlier test by 38 in VN."}, "notes": ["The spectrum is that of independent particles, without local fields or spin–orbit coupling. The free electrons' damping isn't calculated, but taken as 0.1 eV. The transitions between bands are smeared by 0.1 eV, and their lifetimes, which would smooth peaks and dips, are left out.", "A reflectance is a flat surface's at normal incidence, and the colour is that of its mirror reflection in daylight. They and ε are means over polarisations. The film is free-standing and has that mean ε, and the sunlight is AM1.5G. The sphere is far smaller than the wavelength, and a value for a range is a mean over photon energy. The dip is the lowest clear local minimum from 390 to 750 nm, and its place is only rough.", "The lowest plasmon is taken as the first energy at which ε₁ rises through zero with an ε₂ under 2, or under 5 if that zero is sharp. The strongest peak of energy loss can lie far higher. Over 8 eV ε₁ often grazes zero, so the plasmon can be many eV wide, and another zero could have counted. Its energy hasn't been tested against measurement."], "values": {"unscreened_plasma_energy_of_free_electrons_eV": 4.93, "least_unscreened_plasma_energy_over_polarisations_eV": 1.98, "polarisation_of_plasmon_and_onset": "in the direction in which the crystal conducts best", "lowest_plasmon_eV": 13.97, "interband_onset_eV": null, "reflectance_percent": {"450 nm": 57, "550 nm": 52, "633 nm": 47, "650 nm": 47}, "permittivity_at_633_nm": {"ε1": 12, "ε2": 15}, "dip_in_reflectance": {"wavelength_nm": 650, "reflectance_percent": 47}, "interband_ε2": {"0.5 eV": 19, "0.75 eV": 12, "1 eV": 8.5, "1.25 eV": 9.0, "1.5 eV": 13, "2 eV": 16, "3 eV": 23, "5 eV": 7.4}, "colour_CIELAB": {"L*": 77, "a*": -2, "b*": -6, "C*": 6}, "sunlight_absorbed_by_an_opaque_piece_percent": 44, "daylight_through_a_10_nm_film_percent": 20, "width_of_hyperbolic_range_eV": 0.67, "absorption_of_a_small_sphere_in_water_um2_per_um3": {"400 to 700 nm": 11, "700 to 1350 nm": 6.0}, "mean_interband_ε2_from_800_to_2500_nm": 11}, "structure": {"cell": {"a": 4.279, "b": 4.091, "c": 9.317, "beta": 90.08}, "sites": [["Mg", "2e", 0.1723, 0.25, 0.3603], ["Sn", "2e", 0.2513, 0.25, 0.972], ["Sb", "2e", 0.3274, 0.25, 0.6711]], "relaxed_in": "r²SCAN+rVV10", "starting_structure": "a calculated one from the Alexandria database"}, "ground_state": {"method": "r²SCAN+rVV10", "program": "dft", "energy_above_hull_meV_per_atom": 97, "magnetic_order": "none"}, "notes_on_the_results": {"notes": ["The free electrons' plasma energy is 4.93 eV (6.4 along b, 5.3 along a and 2.0 along c). The plasmon is given for light polarised in the direction in which the crystal conducts best. That polarisation's ε₁ first rises through zero at 1.98 eV, but with an ε₂ of 14 that is too damped to count as a plasmon. The lowest zero that is sharp, or has little loss, is the plasmon at 13.97 eV.", "Up to 8 eV, the mean ε₂ of the transitions between bands has a local peak of 28 at 2.5 eV. For light polarised in the direction in which the crystal conducts best, the ε₂ of the transitions between bands is already over 1 at 0.3 eV, the lowest energy that is looked at, so no onset is given. A clear window, in which it stays under 1 just above the plasmon, is looked for only where the plasmon lies under 5 eV.", "At 633 nm, by axis, ε is −0.39 + 14i along b, 8.4 + 13i along a and 29 + 19i along c. Depending on the polarisation, the reflectance runs from 41 to 52%, a contrast of 10 points by the unrounded values.", "The absorption of a small sphere of it in water has no strong, clear peak between 0.5 and 5 eV, but rises to 64 μm² per μm³ by 5 eV. The sphere's plasmon needs ε₁ near −3.5 and a small ε₂.", "From 0.57 eV to 1.24 eV the crystal is hyperbolic: ε₁ is negative for one polarisation and positive for another, and in both larger in size than ε₂. The loss matters least at 0.98 eV, where ε is −33 + 12i along b and 19 + 6.9i along c. Its lower end is set by the positive ε₁, and just beyond it ε is 9.0 + 9.5i along c. Its upper end is set by the negative ε₁, and just beyond it ε is −9.4 + 10i along b."]}, "run_times": {"this_property": ["r²SCAN+rVV10 single point with independent-particle optics (6 atoms, 360 k-points, 180-point k-mesh for the optics, 86 bands, k·p interpolation between the k-points): 1.9 min on 4 vCPUs (Intel Xeon)."]}}